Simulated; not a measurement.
{"material": "rutile TiO₂ with 1 Ba for Ti and 1 O vacancy in 12 formula units, in the lowest arrangement found, stress-free", "wanted": "its permittivity, soft modes and gap, as a capacitor's dielectric", "series": ["rutile TiO₂ with 1 M for Ti and 1 O vacancy in 12 formula units, in the lowest arrangement found, stress-free: M changes", "rutile TiO₂ with n times 1 Ba for Ti and 1 O vacancy, in the lowest arrangement found, stress-free: the share changes"], "method": "Plane-wave PAW DFT in VASP 6.6.1 (a patched build, r10), at 0 K and without spin, in a neutral periodic cell, Ti₁₁BaO₂₃. It has a cutoff of 600 eV, mostly the GW potentials, a correction for Pulay stress, and 8 k-points, moved a quarter of a step off Γ. The learned potential PET-MAD relaxed all 8 distinct arrangements of the added and missing atoms. It then searched for distortions from 178 shaken starts, and PBEsol relaxed its lowest 2 minima and went on from the lowest. The arrangements had two searches, of which the second and longer favoured symmetric ones, and replaced the first only if PBEsol put it 3 meV per formula unit lower. Each functional relaxed the atoms and the lattice itself, and went on downhill wherever a vibration at Γ was unstable, alone or with a strain, whose stiffness was taken from the learned potential. So only distortions with this cell's period were tried. Force constants are by central differences: along all 102 directions in PBEsol, and along the soft and polar ones (17 in r²SCAN+rVV10 and 21 in the LDA) in the others, with PBEsol's between the rest. Optical permittivities and Born charges are by perturbation theory, which VASP doesn't have for meta-GGAs. So each permittivity that is labelled r²SCAN+rVV10 has that functional's structure and forces, but PBEsol's optical part and Born charges on that structure. For fields of 1 MV/cm, the atoms are relaxed at fixed strain under the field's forces on their zero-field Born charges, with the symmetry that the field leaves. Gaps are on a finer mesh through Γ. A hybrid's is for the r²SCAN+rVV10 structure, as PBEsol's gap there plus the hybrid's change from it on a coarse mesh. The dielectric-dependent hybrid is PBE0 with its share of exact exchange set to 1 over PBEsol's mean optical permittivity there.", "definitions": "Permittivities are relative and at fixed strain, for one domain with classical ions at 0 K, and have no part from moving walls, hopping defects or carriers. a, b and c are the conventional axes of the ideal rutile structure, as this cell deforms them. Where it shears them, values along a, b and c are along the three perpendicular directions that lie nearest to them. A mean is a third of the trace. A numerical range is for every force constant being 0.1 eV/Å² stiffer or softer, and a permittivity is given as over a value where a direction that carries a dipole is too flat to resolve. The permittivity between two fields is the change in electric displacement over the change in field, each applied to the relaxed cell. An axis's soft mode is the lowest transverse vibration that gives at least a tenth of the ions' permittivity along it, or else the one that gives most. Where several give about a tenth, a slight change in the forces can change which that is. A negative frequency is an imaginary one. A polar distortion is one that allows a polarisation which the ions on their ideal sites wouldn't, and may be only a dopant's off-centring. Shifts are from the nearest ideal sites, less the anions' mean shift. Their polarisation has no part from the electrons, and includes that of the atoms that move around a dopant or vacancy, which isn't ferroelectricity. Space groups hold within 0.012 Å, and coordinations are Hoppe's effective ones. A cell's framework is the bonds of the cations on Ti's sites, up to 1.3 times each one's mean length. The cell counts as its phase while it keeps most of the ideal framework's bonds, gains few others, and keeps roughly its shape, so it may be tilted, distorted, or rebuilt around a dopant.", "known_errors": ["Against measurements, where the first method is judged by marks that were set beforehand. In these checks alone, a cell with any polar distortion counts as having a 1/ε of 0, since none of the measured crystals is ferroelectric.", "1/ε of rutile, anatase, SnO₂ and GeO₂ at room temperature, in r²SCAN+rVV10, PBEsol and the LDA: 7 values are off by a mean 27%, 31% and 21%, or with signs −23%, −31% and −19% (mark 20%). That misses.", "1/ε of rutile, titanates and BaZrO₃ under 50 K, in r²SCAN+rVV10, PBEsol and the LDA: 6 values are off by a mean 32%, 49% and 31%, or with signs −27%, −49% and −2.7% (mark 20%). That misses.", "1/ε between undoped oxides or their axes, in r²SCAN+rVV10, PBEsol and the LDA: 20 changes are off by 23%, 24% and 26% of their mean size (mark 50%); the sign is right in 20, 20 and 20 of 20 (mark 80%). That passes. Scored again afterwards, with each polar cell's own permittivity: 20 changes are off by 24%, 26% and 26% of their mean size; the sign is right in 20, 19 and 20 of 20.", "1/ε with doping or alloying, in rutile, perovskites and MgO, where Al in rutile has only a sign, in r²SCAN+rVV10, PBEsol and the LDA: 7 changes are off by 132%, 122% and 136% of their mean size (mark 50%); the sign is right in 8, 5 and 7 of 10 (mark 80%). That misses. Scored again afterwards, with each polar cell's own permittivity: 7 changes are off by 62%, 72% and 63% of their mean size; the sign is right in 8, 6 and 7 of 10.", "SrTiO₃'s permittivity between ±1 MV/cm at room temperature, from a fit that is probably extrapolated, and which of two directions in rutile a field lowers more, in r²SCAN+rVV10, PBEsol and the LDA: 1 value is off by 39%, 54% and 17%, or with signs 39%, 54% and 17% (mark 30%); the sign is right in 1, 1 and 1 of 1 (mark 100%). That misses.", "Undoped oxides' soft modes at room temperature, in r²SCAN+rVV10, PBEsol and the LDA: 11 values are off by a mean 17%, 27% and 15%, or with signs −14%, −27% and −9% (mark 15%). That misses.", "Undoped oxides' lattice constants at room temperature, in r²SCAN+rVV10, PBEsol and the LDA: 12 values are off by a mean 0.2%, 0.3% and 1.2%, or with signs −0.2%, −0.3% and −1.2% (mark 0.5%). That passes.", "Undoped oxides' optical permittivity, which for the first method is PBEsol's on its structure, in r²SCAN+rVV10, PBEsol and the LDA: 7 values are off by a mean 15%, 16% and 15%, or with signs 15%, 16% and 15% (mark 10%). That misses.", "Undoped oxides' gaps, mostly optical ones, in HSE06, the dielectric-dependent hybrid, r²SCAN+rVV10, PBEsol and the LDA: 18 values are off by a mean 8%, 6%, 29%, 42% and 40%, or with signs −2.6%, 3.0%, −29%, −42% and −40% (mark 10%); 11 changes are off by 38%, 20%, 38%, 48% and 43% of their mean size (mark 50%); the sign is right in 10, 11, 10, 9 and 10 of 11 (mark 80%). That passes.", "Undoped rutile TiO₂ is much too soft here. Its permittivity in r²SCAN+rVV10 is about 270 along a and 440 along c, against a measured 90 and 167 at room temperature, and 115 and 251 at 4 K (Samara and Peercy). So it probably turns polar too readily with strain or dopants. In PBEsol even the stress-free crystal distorts, by its vibration at (½, ½, ¼), which the real one doesn't.", "A ferroelectric cell's permittivity is that of one frozen domain. So a dopant or strain that makes it more polar can lower it here, and yet raise it at room temperature, by bringing the Curie point nearer. No such permittivity has a check against measurements.", "A finer k-mesh moved a soft mode's force constant by up to 0.1 eV/Å² in rutile, anatase and SrTiO₃, which is about 3% of a permittivity of 100, and 30% of one of 1,000. Equivalent axes can differ by as much. Four cases were repeated whole on finer meshes, which moved their gaps by under 1%.", "In the first 63 repeats in Quantum ESPRESSO, with other potentials, PBEsol's 1/ε differed by a median 3%. Soft crystals differed more: KTaO₃'s permittivity was about 330 here and 2,500 there, and BaO's 109 and 75.", "A doped cell is one arrangement, and not an average over them. So the arrangement, and the cell's shape, can decide the sign of a change, and of a trend with the share.", "The learned potential slightly favours polar forms. Of the first 135 cells that were searched again from another seed, two ended lower, by 1 and 4 meV per formula unit. "], "doubts": ["Some of these results are doubtful; see the notes after them."], "static_permittivity_along_a_b_c": {"r²SCAN+rVV10": [63.5, 57.8, 101], "PBEsol": [67.3, 61.0, 111], "LDA": [68.0, 57.9, 117]}, "mean_static_permittivity": {"r²SCAN+rVV10": 74.0, "PBEsol": 79.7, "LDA": 80.8}, "principal_static_permittivities": {"r²SCAN+rVV10": [52.1, 59.7, 110], "PBEsol": [54.3, 66.6, 118], "LDA": [55.8, 64.3, 122]}, "optical_permittivity_along_a_b_c": {"PBEsol on the r²SCAN+rVV10 structure": [6.28, 6.18, 7.19], "PBEsol": [6.25, 6.15, 7.17], "LDA": [6.48, 6.34, 7.38]}, "along c (the most polarisable axis in PBEsol)": {"static_permittivity's_numerical_range": {"r²SCAN+rVV10": [95.5, 107], "PBEsol": [105, 118], "LDA": [110, 124]}, "permittivity_between_fields_of_±1_MV_per_cm": {"r²SCAN+rVV10": 125, "PBEsol": 188, "LDA": 187}, "polarisation_gained_in_each_field_uC_per_cm2": {"r²SCAN+rVV10": [12.29, 9.61], "PBEsol": [22.19, 10.85], "LDA": [23.07, 9.79]}, "energy_stored_in_each_field_J_per_cm3": {"r²SCAN+rVV10": [7.49, 4.94], "PBEsol": [11.47, 5.7], "LDA": [10.68, 4.86]}}, "soft_mode_along_a_b_c_per_cm": {"r²SCAN+rVV10": [168, 168, 105], "PBEsol": [160, 161, 99], "LDA": [168, 168, 96]}, "its_share_of_the_ions'_permittivity": {"r²SCAN+rVV10": [0.15, 0.17, 0.16], "PBEsol": [0.14, 0.2, 0.15], "LDA": [0.12, 0.21, 0.15]}, "the_cell's_lowest_and_highest_optical_vibration_per_cm": {"PBEsol": [50, 917]}, "gap_eV": {"r²SCAN+rVV10": 2.56, "PBEsol": 2.2, "LDA": 2.17, "HSE06": 3.79, "dielectric-dependent hybrid": 3.61}, "dielectric-dependent_hybrid's_share_of_exact_exchange": 0.153, "space_group": {"r²SCAN+rVV10": "P1, with a polar distortion", "PBEsol": "P1, with a polar distortion", "LDA": "P1, with a polar distortion"}, "a_b_c_A": {"r²SCAN+rVV10": [4.73, 4.638, 2.958], "PBEsol": [4.741, 4.642, 2.948], "LDA": [4.702, 4.565, 2.926]}, "angles_deg": {"r²SCAN+rVV10": [90.9, 90.7, 87.2], "PBEsol": [91.0, 90.7, 87.1], "LDA": [91.1, 90.7, 87.6]}, "volume_per_formula_unit_A3": {"r²SCAN+rVV10": 32.4, "PBEsol": 32.39, "LDA": 31.36}, "mean_polar_shift_of_Ti_along_a_b_c_A": {"r²SCAN+rVV10": [0.015, 0.021, 0.049], "PBEsol": [0.016, 0.022, 0.05], "LDA": [0.01, 0.018, 0.048]}, "polarisation_of_the_ions'_shifts_by_formal_charges_uC_per_cm2": {"r²SCAN+rVV10": 20.2, "PBEsol": 20.6, "LDA": 20.0}, "saddles_that_it_left": {"PBEsol": ["Pm, with a vibration that is unstable only if the strain follows, for a gain of 0.29 meV per formula unit"]}, "what_explains_them_in_r²SCAN+rVV10": {"by_element": {"Ba": {"mean_bond_A": 2.55, "shortest_bond_A": 2.425, "coordination": 6.2, "largest_shift_A": 1.33, "mean_PBEsol_born_charge_along_a_b_c_e": [3.22, 3.26, 3.01]}, "Ti": {"mean_bond_A": 1.926, "shortest_bond_A": 1.7, "coordination": 5.1, "largest_shift_A": 0.54, "mean_PBEsol_born_charge_along_a_b_c_e": [5.47, 5.35, 6.43]}, "O": {"largest_shift_A": 0.28, "mean_PBEsol_born_charge_along_a_b_c_e": [-2.76, -2.7, -3.21]}}, "framework's_bonds": {"ideal": 69, "lost": 0, "new": 6}, "cations_on_the_sites_beside_each_anion_vacancy": ["Ba Ti Ti"], "valence_edge": {"over_the_mean_potential_at_the_oxygen_cores_eV": 122.58, "elements'_shares": {"O": 0.96}}, "conduction_edge": {"over_the_mean_potential_at_the_oxygen_cores_eV": 125.15, "elements'_shares": {"Ti": 0.94, "O": 0.06}}}, "changes": {"from": "rutile TiO₂, stress-free", "1000 over the mean static permittivity": {"r²SCAN+rVV10": 10.4, "PBEsol": 10.5, "LDA": 8.3, "methods_agree_on_the_sign": "yes"}, "the permittivity between fields of ±1 MV/cm along the most polarisable axis": {"r²SCAN+rVV10": -179.0, "PBEsol": -227.0, "LDA": -85.0, "methods_agree_on_the_sign": "yes"}, "the gap, in eV": {"r²SCAN+rVV10": 0.35, "PBEsol": 0.33, "LDA": 0.33, "HSE06": 0.39, "dielectric-dependent hybrid": 0.61, "methods_agree_on_the_sign": "yes"}}, "r²SCAN+rVV10_structure": {"cell_A": [[4.843, 4.749, -0.065], [4.614, -4.524, 0.011], [0.052, 0.072, -8.874]], "fractional_positions": {"Ba": "0.1583 0.4727 0.7548", "Ti": "0.9539 0.5013 0.4547; 0.0073 0.5000 0.1352; 0.4863 0.0010 0.8502; 0.9533 0.9912 0.6705; 0.4710 0.0030 0.5149; 0.0152 0.0034 0.3296; 0.5246 0.0003 0.1848; 0.0012 0.9953 0.9905; 0.5742 0.5062 0.6698; 0.4591 0.5014 0.3390; 0.5310 0.5007 0.0118", "O": "0.9634 0.1799 0.8355; 0.9961 0.8091 0.8319; 0.4873 0.3129 0.5158; 0.9924 0.2028 0.5039; 0.0043 0.7979 0.4996; 0.1839 0.4943 0.3326; 0.9937 0.1957 0.1710; 0.0010 0.8045 0.1720; 0.2221 0.4944 0.0222; 0.5153 0.3087 0.8340; 0.3001 0.0148 0.6779; 0.6814 0.9891 0.6648; 0.3019 0.0071 0.3413; 0.6875 0.9980 0.3418; 0.5012 0.3050 0.1776; 0.2933 0.0080 0.9959; 0.6825 0.9914 0.0069; 0.4975 0.6926 0.8341; 0.4762 0.6927 0.5141; 0.4891 0.6973 0.1789; 0.8234 0.5151 0.6474; 0.7789 0.5058 0.3201; 0.7972 0.5067 0.0081"}}, "notes_on_the_results": {"doubts": ["From some starts the learned potential relaxed the rutile cell into another structure, which it put about 94 meV per formula unit lower, so that cell is probably only metastable.", "The rutile cell is partly rebuilt, since its framework has 6 bonds that the ideal phase lacks.", "In the LDA a field of 1 MV/cm seems to switch the cell to another polarisation or form, which may even lie slightly lower, so the permittivity between the fields includes that jump, and may not be reversible.", "In PBEsol a field of 1 MV/cm polarises it over 50% more than its static permittivity would, so it's probably driven into or near another form, and may not come back.", "In r²SCAN+rVV10, PBEsol and the LDA the cell is polar, so its permittivity may be a frozen ferroelectric's, and far from that at room temperature."]}, "run_times": ["a search with the learned potential PET-MAD, 3 runs (35 atoms): 197 to 361 s each on 16 vCPUs (AMD EPYC, Intel Xeon).", "a search with the learned potential PET-MAD, 3 runs (35 atoms): 317 to 469 s each on 32 vCPUs (AMD EPYC).", "PBEsol relaxation in VASP, 11 runs (35 atoms): 198 to 1,552 s each on 32 vCPUs (AMD EPYC, Intel Xeon).", "PBEsol forces on displaced atoms in VASP, 32 runs (35 atoms): 1,078 to 2,549 s each on 32 vCPUs (AMD EPYC, Intel Xeon).", "r²SCAN+rVV10 relaxation in VASP, 4 runs (35 atoms): 687 to 1,316 s each on 32 vCPUs (AMD EPYC).", "PBEsol permittivity and Born charges by perturbation theory in VASP, 3 runs (35 atoms): 910 to 1,879 s each on 32 vCPUs (AMD EPYC).", "r²SCAN+rVV10 forces on displaced atoms in VASP, 17 runs (35 atoms): 998 to 2,400 s each on 32 vCPUs (AMD EPYC, Intel Xeon).", "r²SCAN+rVV10 relaxation under constant forces in VASP, 4 runs (35 atoms): 537 to 2,302 s each on 32 vCPUs (AMD EPYC, Intel Xeon).", "r²SCAN+rVV10 levels on a fine mesh in VASP (35 atoms): 686 s on 32 vCPUs (AMD EPYC).", "PBEsol relaxation under constant forces in VASP, 3 runs (35 atoms): 230 to 1,245 s each on 32 vCPUs (AMD EPYC, Intel Xeon).", "PBEsol levels on a fine mesh in VASP, 4 runs (35 atoms): 290 to 484 s each on 32 vCPUs (AMD EPYC, Intel Xeon).", "LDA relaxation in VASP, 3 runs (35 atoms): 279 to 1,028 s each on 32 vCPUs (AMD EPYC, Intel Xeon).", "LDA forces on displaced atoms in VASP, 10 runs (35 atoms): 231 to 2,023 s each on 32 vCPUs (AMD EPYC, Intel Xeon).", "LDA permittivity and Born charges by perturbation theory in VASP (35 atoms): 1,056 s on 32 vCPUs (AMD EPYC).", "LDA relaxation under constant forces in VASP, 3 runs (35 atoms): 222 to 1,222 s each on 32 vCPUs (AMD EPYC, Intel Xeon).", "LDA levels on a fine mesh in VASP (35 atoms): 235 s on 32 vCPUs (Intel Xeon).", "HSE06 single point in VASP, 3 runs (35 atoms): 553 to 1,658 s each on 32 vCPUs (AMD EPYC, Intel Xeon).", "dielectric-dependent hybrid single point in VASP (35 atoms): 1,359 s on 32 vCPUs (AMD EPYC).", "a relaxation with the learned potential PET-MAD, 2 runs (35 atoms): 63 to 73 s each on 8 vCPUs (Intel Xeon)."]}